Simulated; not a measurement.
{"formula": "RbNiCoCl6", "space_group": "P312", "property": "orbital make-up of the electronic states", "method": {"name": "r²SCAN+U+rVV10 (U = 2.4 eV on Ni and 2.3 eV on Co), with Löwdin's projections of the states", "program": "our DFT code", "known_error": "In our tests on eleven compounds of Cr to Ni, VASP's U, which acts on other orbitals than our DFT code's, gave the d states 1 to 9 points more of the valence edge, in one made the lowest empty state another band's, and moved the d states' centre up by up to 0.4 eV and the anion's p down by up to 0.6 in the five where those were compared, while another choice of orbitals often changes a share by 10 to 60% of itself."}, "notes": ["Our DFT code projects the states on free atoms' orbitals, made orthogonal by Löwdin's method, and our own script averages over energy, so counts and shares are approximate.", "A shell's centre is the mean energy of the middle 80% of its filled states, over all its element's atoms, and its marks are the means around their 10% and 90% points. Its count includes its share of the bonds, so a formally empty shell has one too.", "Energies are from the valence-band top, and states are counted down to −12 eV, or −17 for Rb 4p and Cl 3p. A shell may have gaps between its marks, so its centre is a mean and needn't be a level. Weight in a distant band can pull a mark far out, and the centre too.", "The U lowers the filled states of the shell that it acts on and raises the empty ones, so these figures depend on its size.", "The shares of the highest filled and the lowest empty state are means over any states that are degenerate with them. Those within 0.3 eV can differ, since a flatter band nearby can outweigh that state.", "The rest of the states lies in shells that aren't named, such as most elements' outer s, or in no orbital, as between the atoms. Most metals' empty p shells aren't projected on, so their neighbours' counts and shares take in part of that weight.", "These states are calculated without spin–orbit coupling, which would split Rb 4p.", "The remaining notes are on the crystal's structure and ground state.", "In our tests on five chlorides and bromides, the gap in r²SCAN with a U was up to 1.5 eV too narrow.", "r²SCAN+U+rVV10 can choose the wrong magnetic order, or give one to a crystal that really has none."], "caution": "The crystal's structure or ground state is in some doubt; see the notes after the results.", "structure": {"cell": {"a": 6.042, "c": 7.34}, "sites": [["Rb", "1a", 0, 0, 0], ["Ni", "1d", "1/3", "2/3", 0.5], ["Co", "1f", "2/3", "1/3", 0.5], ["Cl", "6l", 0.3712, 0.0152, 0.6789]], "relaxed_in": "r²SCAN+U+rVV10 (U = 2.4 eV on Ni and 2.3 eV on Co)", "starting_structure": "a calculated one from the Alexandria database"}, "values": {"filled_shells": {"Rb 4p": {"electrons_per_atom": 6.0, "centre_eV": -8.95, "lower_mark_eV": -9.0, "upper_mark_eV": -8.9}, "Ni 3d": {"electrons_per_atom": 8.3, "centre_eV": -2.86, "lower_mark_eV": -4.9, "upper_mark_eV": -1.0}, "Co 3d": {"electrons_per_atom": 7.3, "centre_eV": -2.52, "lower_mark_eV": -4.1, "upper_mark_eV": -0.8}, "Cl 3p": {"electrons_per_atom": 5.5, "centre_eV": -1.96, "lower_mark_eV": -4.1, "upper_mark_eV": -0.4}}, "shares_within_0.3_eV_of_the_valence_band_top_percent": {"Cl 3p": 86, "Ni 3d": 11, "Co 3d": 2, "the rest": 1}, "shares_within_0.3_eV_of_the_conduction_band_bottom_percent": {"Co 3d": 63, "Cl 3p": 34, "the rest": 3}, "shares_of_the_highest_filled_state_percent": {"Cl 3p": 86, "Ni 3d": 12, "Co 3d": 2, "the rest": 1}, "shares_of_the_lowest_empty_state_percent": {"Co 3d": 63, "Cl 3p": 32, "the rest": 5}, "other_spins_edge_below_the_valence_band_top_eV": 0.27, "other_spins_edge_above_the_conduction_band_bottom_eV": 0.0, "top_and_bottom_have_opposite_spins": true}, "ground_state": {"method": "r²SCAN+U+rVV10", "program": "our DFT code", "energy_above_hull_meV_per_atom": 84, "magnetic_order": "ferromagnetic", "kind_of_order_is_decided_in_this_method": false}, "notes_on_the_results": {"notes": ["The highest energy at which Rb 4p holds most of the states is −8.89 eV, and the next band begins 3.90 eV above that.", "The remaining notes are on the crystal's structure and ground state.", "The magnetic order is undecided, since the lowest states are too close to rank with confidence."]}, "run_times": {"this_property": ["Our DFT code, r²SCAN+U+rVV10 single point with density of states (9 atoms, 100 k-points, 968-point k-mesh for the density of states, spin-polarised): 2.3 min on 16 vCPUs (Intel Xeon)."]}}